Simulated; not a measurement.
{"formula": "La3NiAl4", "space_group": "Pmmn", "property": "relaxed structure and formation energy", "method": {"name": "r²SCAN", "program": "dft", "known_error": "On alloys and other crystals with few anions or none in our tests, it missed measured formation enthalpies by 0.05 eV per atom and volumes by 1.5% on average. Its competing phases and elements may have used any of our builds. Put on one zero, their energies agreed within 0.13 meV per atom in nine of ten, but about one magnetic run in fifty ended in another state."}, "notes": ["A learned potential took the relaxation's first steps, and DFT finished it. No distortion of lower symmetry was looked for, except any that an order of spins or orbitals brings, so the crystal may be unstable against one.", "The hull is built from a list of measured and predicted phases of these elements, in the same method. Most of those were relaxed by a learned potential and then loosely by DFT, which in a few left the potential's cell as it was.", "In our tests the cohesive energies of 22 transition metals missed by 0.4 eV per atom on average, and a compound carries its elements' errors in proportion.", "The states at the Fermi level are averaged over about 0.1 eV.", "A label such as La1 counts that element's sites, in the structure's order.", "The formation energy is relative to double hcp La, ferromagnetic fcc Ni and fcc Al.", "Our list of phases has no other structure of this formula, so none was compared."], "structure": {"origin_choice": 2, "cell": {"a": 5.768, "b": 11.042, "c": 6.143}, "sites": [["La", "2a", 0.25, 0.25, 0.0345], ["La", "4e", 0.25, 0.5148, 0.6989], ["Ni", "2b", 0.25, 0.75, 0.816], ["Al", "4e", 0.25, 0.626, 0.1763], ["Al", "4f", 0.0059, 0.25, 0.522]], "relaxed_in": "r²SCAN", "before_relaxation": {"source": "a calculated one from the Alexandria database", "space_group": "Pmmn", "origin_choice": 2, "cell": {"a": 5.76, "b": 11.038, "c": 6.147}, "sites": [["La", "2a", 0.25, 0.25, 0.0383], ["La", "4e", 0.25, 0.5133, 0.6959], ["Ni", "2b", 0.25, 0.75, 0.8189], ["Al", "4e", 0.25, 0.6235, 0.1749], ["Al", "4f", 0.0066, 0.25, 0.5227]]}}, "values": {"formation_energy_eV_per_atom": -0.452, "energy_above_hull_meV_per_atom": 86, "cohesive_energy_eV_per_atom": 4.3, "band_gap_eV": 0.0, "states_at_fermi_level_per_eV_per_atom": 0.64, "unenhanced_sommerfeld_coefficient_mJ_per_K2_per_mol_of_atoms": 1.51, "density_g_per_cm3": 4.95, "volume_Å3_per_atom": 24.45, "magnetic_order": "none", "dimensions_of_bonding": 3, "is_polar": false, "nearest_neighbours_Å": {"Ni–Al": 2.55, "La–Ni": 2.69}, "neighbours": {"La1": "2 Ni at 3.03 Å, 8 Al (2 at 3.31, 4 at 3.44 and 2 at 3.45 Å) and 2 La at 3.58 Å", "La2": "1 Ni at 2.69 Å, 8 Al at 3.18 to 3.44 Å and 3 La (1 at 3.58 and 2 at 3.79 Å)", "Ni": "4 Al (2 at 2.55 and 2 at 2.60 Å) and 4 La (2 at 2.69 and 2 at 3.03 Å)", "Al1": "1 Ni at 2.60 Å, 3 Al at 2.74 Å and 6 La (1 at 3.18, 2 at 3.37 and 3 at 3.44 Å)", "Al2": "1 Ni at 2.55 Å, 4 Al (2 at 2.74, 1 at 2.82 and 1 at 2.95 Å) and 6 La at 3.28 to 3.45 Å"}, "lowest_mixture_of_other_formulas": [{"formula": "LaAl", "space_group": "Cmcm", "share_of_atoms": 0.5, "formation_energy_eV_per_atom": -0.466, "structure_is_from": "the Materials Project"}, {"formula": "LaNiAl2", "space_group": "Cmcm", "share_of_atoms": 0.5, "formation_energy_eV_per_atom": -0.611, "structure_is_by_analogy": true}], "energy_above_that_mixture_meV_per_atom": 86}, "notes_on_the_results": {"notes": ["No lower state came from starting with parallel spins."]}, "run_times": {"relaxation_and_ground_state": ["The learned potential PET-OMat, first guess at the structure, which DFT may not use (16 atoms): 9 s on 4 vCPUs (AMD EPYC).", "r²SCAN single point, 2 runs (16 atoms): 22 s (90 k-points, light settings) and 68 s (24 k-points, spin-polarised) on 4 vCPUs (Intel Xeon).", "r²SCAN single point, 3 runs (16 atoms): from 15 s (90 k-points, spin-polarised, light settings) to 32 s (252 k-points) on 16 vCPUs (Intel Xeon), summing to 69 s.", "r²SCAN relaxation (16 atoms, 100 k-points, 6 steps): 23 s on 16 vCPUs (Intel Xeon).", "r²SCAN single point with band energies (16 atoms, 120 k-points, bands at 135 k-points): 22 s on 16 vCPUs (Intel Xeon).", "Together these used 37 vCPU-minutes."]}}